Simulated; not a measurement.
{"formula": "Ga2Al2As2O9", "space_group": "Pbam", "property": "point defect", "of": {"defect": "O vacancy", "site": ["O", "2c", 0, 0.5, 0]}, "method": {"name": "r²SCAN supercell at one k-point, searched from several starting structures in PBEsol, corrected for its size, and set against HSE06's band edges", "program": "VASP 6.6.1, with our DFT code for the band edges and the permittivity, and pydefect 0.10.1 for the correction", "known_error": "Seven anion vacancies' levels were 0.6 eV from measured ones on average; formation energies were 0.5 eV off for Schottky and Frenkel pairs, nearly all in halides, and a like calculation of neutral oxygen vacancies was 0.8 eV off."}, "notes": ["The remaining notes are on the crystal's structure and ground state.", "The gap in r²SCAN is typically 20 to 30% too narrow, by our tests."], "structure": {"cell": {"a": 7.787, "b": 7.935, "c": 5.645}, "sites": [["Ga", "4g", 0.1559, 0.3376, 0], ["Al", "4e", 0, 0, 0.245], ["As", "4h", 0.1892, 0.6851, 0.5], ["O", "2c", 0, 0.5, 0], ["O", "4g", 0.1177, 0.8988, 0], ["O", "4h", 0.1354, 0.9082, 0.5], ["O", "8i", 0.1501, 0.1942, 0.2664]], "relaxed_in": "r²SCAN", "starting_structure": "a guess, made by putting other elements into another crystal's structure, and relaxing or resizing it with learned potentials"}, "values": {"host_band_gap_eV": 5.0, "stable_charges": [2, 0, -1, -2], "transition_levels": [{"charges": "+2/0", "above_valence_band_eV": 1.96, "below_conduction_band_eV": 3.04}, {"charges": "0/-1", "above_valence_band_eV": 4.32, "below_conduction_band_eV": 0.68}, {"charges": "-1/-2", "above_valence_band_eV": 4.49, "below_conduction_band_eV": 0.51}], "formation_energy_with_fermi_level_at_valence_band_top_eV": {"+2": null, "+1": 0.62, "0": 1.75, "-1": 6.06, "-2": 10.55}, "formation_energy_with_fermi_level_in_mid_gap_eV": 1.75, "growth_for_these_energies": {"favours_the_defect": "most", "chemical_potentials_from_elements_at_0_K_eV": {"O": -2.16}, "in_equilibrium_with": ["elemental As", "solid Ga₂O₃ from the Materials Project", "solid Al₂O₃ from the Materials Project"]}, "opposite_growth": {"chemical_potentials_from_elements_at_0_K_eV": {"O": -1.54}, "in_equilibrium_with": ["solid Ga₂O₃ from the Materials Project", "solid AlAsO₄ from the Materials Project"], "adds_to_formation_energy_eV": 0.61}, "unpaired_electrons": {"+2": 0, "0": 0, "-1": 1, "-2": 0}, "capture_of_a_carrier": {"charge_before": -1, "captures": "hole", "zero_phonon_line_eV": 4.32, "relaxation_energy_eV": 1.0, "mean_phonon_energy_meV": 52, "huang_rhys_factor": 19.1, "classical_barrier_to_nonradiative_capture_eV": 2.77, "emission_peak_if_radiative_eV": 3.32, "emission_width_at_300_K_eV": 0.61}}, "ground_state": {"method": "r²SCAN", "program": "our DFT code", "energy_above_hull_meV_per_atom": 0, "magnetic_order": "none"}, "notes_on_the_results": {"notes": ["Charges from +2 to −2 were calculated, in a supercell of 60 atoms whose images lie 9.6 Å apart. There, at one mean-value k-point, away from Γ, VASP relaxed 16 defect structures with PBEsol, and then, with r²SCAN, the best at each charge that the defect held. A relaxation stops, often at its first step in the second functional, once it is predicted to gain under 4 meV more in the first or 8 meV in the second, and that gain is counted. One that runs out of steps may have up to 50 meV left. The size correction (after Kumagai and Oba) uses a static permittivity of 10.0 to 11.3 by axis. Of three sites it is on the one that is lowest at a charge of +2, by 0.96 and 1.08 eV in PBEsol. Its other charges were started only there, and on another site its levels may differ. Of the four sites that O has, only three were calculated.", "Aligned by the mean electrostatic potential, HSE06's valence-band top lies 0.58 eV below r²SCAN's, and its conduction-band bottom 0.35 eV above r²SCAN's, whose gap is 4.07 eV with the supercell's settings. Unless it is said below, a deep level stays put while those edges move, so its depth changes by that edge's shift.", "The level (+2/0) takes more than one electron at once (negative U), and there the charge +1 lies 0.84 eV higher.", "At a charge of +2, one Ga atom nearby moves 1.7 Å away from the site, and then has 5 O at 1.84 to 2.14 Å, while one other Ga atom moves 1.7 Å away from the site. At a charge of 0, its 2 nearest Ga (at first 1.77 Å away) move about 0.35 Å inwards. At a charge of −1, with one unpaired electron and 62% of the atoms' spin on two Ga, its 2 nearest Ga (at first 1.77 Å away) move about 0.25 Å inwards. At a charge of −2, its 2 nearest Ga (at first 1.77 Å away) move about 0.2 Å inwards.", "At a charge of −1 the defect can capture a hole from the valence-band top, which frees 4.32 eV. The atoms then move, by 3.9 amu^½ Å in mass-weighted distance, and give 1.00 eV to phonons, so the emission peaks at 3.32 eV. Of that relaxation, 0.39 eV is the correction for the cell's size, mostly for the ions' polarisation beyond it. The motion and its forces are only those within the cell. By the forces that set off that motion, the phonons' mean energy is 52 meV, and so the Huang–Rhys factor is 19. That makes the band 0.54 eV wide at half its height in the cold, and 0.61 eV at 300 K. The two states' parabolas cross 2.8 eV up, which is the classical barrier to capture without light. Any error in HSE06's gap passes into these energies. Stiff modes rule the phonons' mean energy, so the Huang–Rhys factor is a lower bound. The hole is taken from its band's edge, though by this method it first traps itself in this crystal, by 0.68 eV, which would lower the zero-phonon line by as much. In our tests in GaN, this method's emission peaks were 0.15 to 0.9 eV too low.", "Where this defect's charge is +2, an atom has left its site, or a carrier lies some way off, so the defect has no clear centre. The size correction's point charge is then put at whichever of several places, among the defect's parts, makes the correction largest. One point charge describes so extended a defect only roughly, so that energy and its levels are less sure.", "O₂ is taken as no richer than at 1000 K and 1 bar, and all else is at 0 K. With the Fermi level near enough to the valence-band top its energy is below zero, so it would form until it had pushed the Fermi level back.", "By this method, the last electron at a charge of −1 and −2 is bound hardly more deeply, if at all, than one that traps itself in the perfect crystal, which gains 0.58 eV with its self-interaction avoided. So it may belong or pass to the host, and those charges may not be stable. The charge −1 is stable by only 0.09 eV, which is within this method's error, so it may not be stable at all. Only the nearest neighbours are listed, so longer bonds may be left out. HSE06 often makes so wide a gap too narrow, by a few tenths of an eV or, in the widest, by over 2 eV, so levels may lie further from one edge or both than is given, and one just inside the true gap may be missed. The edges' error also passes into the formation energies of charged states, and of those with a shallow or localised carrier.", "At one or more charges, the potentials at the distant atoms, on which the correction for the supercell's size is aligned, disagree among themselves. So that correction is unusually uncertain there, and the values that it's likeliest to spoil aren't given."]}, "run_times": {"this_property": ["Our DFT code, r²SCAN single point (30 atoms, 24 k-points): 20 s on 4 vCPUs (Intel Xeon).", "Our DFT code, HSE06 single point with band energies (30 atoms, 16 k-points, bands at 2 k-points): 2.4 min on 16 vCPUs (Intel Xeon).", "Our DFT code, r²SCAN single point with band energies (30 atoms, 54 k-points, bands at 4 k-points): 34 s on 4 vCPUs (Intel Xeon).", "Our DFT code, r²SCAN DFPT Γ-point phonons, permittivity and Born charges with their ground state (30 atoms, 24 k-points, further k-points of its own for the field's response): 80 s on 16 vCPUs (Intel Xeon).", "pydefect, finite-size charge corrections, 17 runs: 2 to 4 s each on 4 vCPUs, summing to 39 s.", "Its runs, timed or not, include those on the perfect crystal, and any on an element, but not those behind its hull of competing phases."]}}